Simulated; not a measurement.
{"formula": "YIrH5", "space_group": "Immm", "property": "relaxed structure and formation energy", "method": {"name": "r²SCAN", "program": "dft", "known_error": "On compounds other than oxides and halides in our tests, it missed measured formation enthalpies by 0.06 eV per atom and volumes by 1.6% on average. Its competing phases and elements may have used any of our builds. Put on one zero, their energies agreed within 0.13 meV per atom in nine of ten, but about one magnetic run in fifty ended in another state."}, "notes": ["A learned potential took the relaxation's first steps, and DFT finished it. No distortion of lower symmetry was looked for, except any that an order of spins or orbitals brings, so the crystal may be unstable against one.", "The values with spin–orbit coupling rest on a further run, with no atom moved. All the others leave it out.", "The hull is built from a list of measured and predicted phases of these elements, in the same method. Most of those were relaxed by a learned potential and then loosely by DFT, which in a few left the potential's cell as it was.", "In our tests the cohesive energies of 22 transition metals missed by 0.4 eV per atom on average, and a compound carries its elements' errors in proportion.", "The states at the Fermi level are averaged over about 0.1 eV.", "The formation energy leaves out zero-point energy, which matters with so much hydrogen.", "A label such as H1 counts that element's sites, in the structure's order.", "The formation energy is relative to hcp Y (ferromagnetic in r²SCAN, unlike the real metal; the moments lower that metal by about 40 meV per Y atom), fcc Ir and H₂ molecules.", "Our list of phases has no other structure of this formula, so none was compared."], "values": {"formation_energy_eV_per_atom": -0.552, "energy_above_hull_meV_per_atom": 20, "cohesive_energy_eV_per_atom": 3.83, "band_gap_eV": 0.0, "states_at_fermi_level_per_eV_per_atom": 0.06, "unenhanced_sommerfeld_coefficient_mJ_per_K2_per_mol_of_atoms": 0.14, "density_g_per_cm3": 7.79, "volume_Å3_per_atom": 8.72, "magnetic_order": "none", "formation_energy_with_spin_orbit_eV_per_atom": -0.547, "band_gap_with_spin_orbit_eV": 0.0, "states_at_fermi_level_with_spin_orbit_per_eV_per_atom": 0.06, "dimensions_of_bonding": 3, "is_polar": false, "nearest_neighbours_Å": {"Ir–H": 1.66, "Y–H": 2.34}, "neighbours": {"Y": "14 H (2 at 2.34, 8 at 2.51 and 4 at 2.55 Å) and 6 Ir (4 at 3.03 and 2 at 3.38 Å)", "Ir": "6 H (4 at 1.66 and 2 at 1.93 Å) and 6 Y (4 at 3.03 and 2 at 3.38 Å) [IrH₆ octahedron, uneven bonds, angles 87 to 93°]", "H1": "2 Ir at 1.93 Å (180° apart) and 2 Y at 2.34 Å", "H2": "1 Ir at 1.66 Å and 3 Y (2 at 2.51 and 1 at 2.55 Å)"}, "shortest_distances_of_other_pairs_Å": {"Y–Y": 3.87, "Ir–Ir": 3.87}, "lowest_mixture_of_other_formulas": [{"formula": "YIrH6", "space_group": "R-3m", "share_of_atoms": 0.762, "formation_energy_eV_per_atom": -0.526, "structure_is_from": "Alexandria"}, {"formula": "YIrH3", "space_group": "Cmcm", "share_of_atoms": 0.238, "formation_energy_eV_per_atom": -0.721, "structure_is_from": "Alexandria"}], "energy_above_that_mixture_meV_per_atom": 20}, "structure": {"cell": {"a": 3.868, "b": 4.671, "c": 6.755}, "sites": [["Y", "2a", 0, 0, 0], ["Ir", "2c", 0.5, 0.5, 0], ["H", "2d", 0.5, 0, 0.5], ["H", "8l", 0, 0.2582, 0.3321]], "relaxed_in": "r²SCAN", "before_relaxation": {"source": "a calculated one from the Alexandria database", "space_group": "Immm", "cell": {"a": 3.872, "b": 4.681, "c": 6.686}, "sites": [["Y", "2a", 0, 0, 0], ["Ir", "2c", 0.5, 0.5, 0], ["H", "2d", 0.5, 0, 0.5], ["H", "8l", 0, 0.2623, 0.3296]]}}, "notes_on_the_results": {"notes": ["Through its 14 H, Y shares faces with 2 Y and 4 Ir, edges with 8 Y and 2 Ir, and corners with 2 Y. Through its 6 H, Ir shares faces with 4 Y, edges with 2 Y, and corners with 2 Ir (Ir–H–Ir 180°).", "The relaxed crystal is itself among the listed phases, one from Alexandria.", "No moments survive from a start with parallel spins."]}, "run_times": {"relaxation_and_ground_state": ["The learned potential PET-MAD, first guess at the structure, which DFT may not use (7 atoms): 16 s on 4 vCPUs (AMD EPYC).", "r²SCAN single point, 4 runs (7 atoms): from 6 s (144 k-points, spin-polarised) to 10 s (1,536 k-points) on 4 vCPUs (Intel Xeon), summing to 31 s.", "r²SCAN relaxation (7 atoms, 600 k-points, 7 steps): 12 s on 4 vCPUs (Intel Xeon).", "r²SCAN relaxation (7 atoms, 1,536 k-points, 6 steps): 17 s on 16 vCPUs (Intel Xeon).", "r²SCAN single point with band energies (7 atoms, 720 k-points, bands at 529 k-points): 4 s on 16 vCPUs (Intel Xeon).", "r²SCAN single point with density of states (7 atoms, 360 k-points, 2,880-point k-mesh for the density of states): 12 s on 4 vCPUs (Intel Xeon).", "r²SCAN+SOC single point with density of states (7 atoms, 360 k-points, 2,880-point k-mesh for the density of states): 13 s on 16 vCPUs (Intel Xeon).", "Together these used 14 vCPU-minutes."]}}